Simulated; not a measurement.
{"formula": "La4SnSi", "space_group": "P-1", "property": "a calculation that gave no result", "of": {"calculation": "the spins' linear response", "settings": {"transition": "Curie", "functional": "r2SCAN"}}, "method": {"name": "the spins' linear response, for the crystal as relaxed in r²SCAN", "program": "dft"}, "notes": ["The remaining notes are on the crystal's structure and ground state.", "r²SCAN can give a metal moments that are too large, or that the real one lacks, and can choose the wrong order."], "caution": "The crystal's structure or ground state is in some doubt; see the notes after the results.", "structure": {"cell": {"a": 6.555, "b": 8.465, "c": 8.56, "alpha": 113.9, "beta": 105.22, "gamma": 103.2}, "sites": [["La", "2i", 0.0385, 0.254, 0.4167], ["La", "2i", 0.1714, 0.1954, 0.8221], ["La", "2i", 0.3107, 0.5956, 0.2616], ["La", "2i", 0.3905, 0.0482, 0.176], ["Sn", "2i", 0.2669, 0.6108, 0.8605], ["Si", "2i", 0.311, 0.9969, 0.5006]], "relaxed_in": "r²SCAN", "starting_structure": "a calculated one from the Alexandria database"}, "ground_state": {"method": "r²SCAN", "program": "dft", "energy_above_hull_meV_per_atom": 60, "magnetic_order": "ferromagnetic", "kind_of_order_is_decided_in_this_method": false}, "notes_on_the_results": {"notes": ["The calculation in r²SCAN gave no ordering temperature. The response couldn't be completed, as happens where a moment dies on the finer mesh or the state is unstable, so there are no values.", "The remaining notes are on the crystal's structure and ground state.", "The crystal's relaxation moved far from the starting structure.", "The crystal's relaxation began in space group C2/c with 12 atoms in the primitive cell, and didn't keep that symmetry.", "The magnetic order is undecided, since a rougher run with opposed spins, which are slight within the atomic spheres, ended near or below parallel spins and wasn't followed up."]}, "run_times": {"this_calculation": ["r²SCAN single point (12 atoms, 48 k-points, spin-polarised, light settings): 21 s on 16 vCPUs (Intel Xeon).", "r²SCAN single point with exchange couplings, stopped by an error (12 atoms, 288 k-points, spin-polarised): 18 min on 16 vCPUs (Intel Xeon).", "Together these used 4.9 vCPU-hours."]}}